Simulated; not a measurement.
{"formula": "Y2(CN2)3", "space_group": "R-3c", "property": "point defect", "of": {"defect": "Mn on Y's site"}, "method": {"name": "r²SCAN supercell at one k-point, searched from several starting structures in PBEsol, corrected for its size, and set against HSE06's band edges", "program": "VASP 6.6.1, with our DFT code for the band edges and the permittivity, and pydefect 0.10.1 for the correction", "known_error": "Twenty-nine levels of Ti to Cu, nearly all in tetrahedral semiconductors, were 0.2 eV from measured ones on average, but both in gaps of over 3.5 eV were 0.8 too high; formation energies were 0.5 eV off for Schottky and Frenkel pairs, nearly all in halides, and a like calculation of neutral oxygen vacancies was 0.8 eV off."}, "notes": ["Charges from +4 to −2 were calculated, in a supercell of 66 atoms whose images lie 10.6 Å apart. There, at one mean-value k-point, away from Γ, VASP relaxed 42 defect structures with PBEsol, and then, with r²SCAN, the best at each charge that the defect held. A relaxation stops, often at its first step in the second functional, once it is predicted to gain under 4 meV more in the first or 8 meV in the second, and that gain is counted. One that runs out of steps may have up to 50 meV left. The size correction (after Kumagai and Oba) uses a static permittivity of 6.0 to 12.7 by axis.", "The remaining notes are on the crystal's structure and ground state.", "The gap in r²SCAN is typically 20 to 30% too narrow, by our tests."], "caution": "Some of these results are doubtful; see the notes after them.", "structure": {"cell": {"a": 6.451, "c": 29.738}, "sites": [["Y", "12c", 0, 0, 0.1635], ["C", "18e", 0.2926, 0, 0.25], ["N", "36f", 0.0065, 0.4143, 0.9553]], "relaxed_in": "r²SCAN", "starting_structure": "a calculated one from the Materials Project"}, "values": {"host_band_gap_eV": 5.22, "stable_charges": [1, 0, -1], "transition_levels": [{"charges": "+1/0", "above_valence_band_eV": 1.4, "below_conduction_band_eV": 3.83}, {"charges": "0/-1", "above_valence_band_eV": 2.02, "below_conduction_band_eV": 3.21}], "formation_energy_with_fermi_level_at_valence_band_top_eV": {"+1": 1.17, "0": 2.57, "-1": 4.59}, "formation_energy_with_fermi_level_in_mid_gap_eV": 1.97, "growth_for_these_energies": {"chemical_potentials_from_elements_at_0_K_eV": {"Mn": -0.58, "Y": -3.33}, "in_equilibrium_with": ["elemental C", "solid YN from the Materials Project", "solid MnN from the Materials Project"]}, "unpaired_electrons": {"+1": 3, "0": 4, "-1": 5}, "capture_of_a_carrier": {"charge_before": 0, "captures": "electron", "zero_phonon_line_eV": 3.21, "relaxation_energy_eV": 1.06, "mean_phonon_energy_meV": 78, "huang_rhys_factor": 13.5, "classical_barrier_to_nonradiative_capture_eV": 1.1, "emission_peak_if_radiative_eV": 2.15, "emission_width_at_300_K_eV": 0.71}}, "ground_state": {"method": "r²SCAN", "program": "our DFT code", "energy_above_hull_meV_per_atom": 7, "magnetic_order": "none"}, "notes_on_the_results": {"notes": ["Aligned by the mean electrostatic potential, HSE06's valence-band top lies 0.50 eV below r²SCAN's, and its conduction-band bottom 0.30 eV above r²SCAN's, whose gap is 4.42 eV with the supercell's settings. Unless it is said below, a deep level stays put while those edges move, so its depth changes by that edge's shift.", "At a charge of +1, with three unpaired electrons and 89% of the atoms' spin on one Mn, it has 6 N at 2.02 to 2.08 Å, where Y had 6 N at 2.34 to 2.39 Å. At a charge of 0, with four unpaired electrons and 92% of the atoms' spin on one Mn, it has 6 N at 2.05 to 2.46 Å, where Y had 6 N at 2.34 to 2.39 Å. At a charge of −1, with five unpaired electrons and 96% of the atoms' spin on one Mn, it has 6 N at 2.25 to 2.34 Å, where Y had 6 N at 2.34 to 2.39 Å.", "By these energies the crystal can't form from N₂ at 1000 K and 1 bar (−1.03 eV for N), so the growth that needs the least of that gas is taken, whether or not it is the best.", "At a charge of 0 the defect can capture an electron from the conduction-band bottom, which frees 3.21 eV. The atoms then move, by 2.8 amu^½ Å in mass-weighted distance, and give 1.06 eV to phonons, so the emission peaks at 2.15 eV. Of that relaxation, 0.30 eV is the correction for the cell's size, mostly for the ions' polarisation beyond it. The motion and its forces are only those within the cell. By the forces that set off that motion, the phonons' mean energy is 78 meV, and so the Huang–Rhys factor is 13. That makes the band 0.68 eV wide at half its height in the cold, and 0.71 eV at 300 K. The two states' parabolas cross 1.1 eV up, which is the classical barrier to capture without light. Any error in HSE06's gap passes into these energies. Stiff modes rule the phonons' mean energy, so the Huang–Rhys factor is a lower bound. This isn't the light of a transition within Mn's own d or f shells, which wasn't calculated. In our tests in GaN, this method's emission peaks were 0.15 to 0.9 eV too low.", "At a charge of −1 at least one starting structure didn't settle, or rearranged the whole cell, and is left out. Where Mn has a partly filled d or f shell, its levels are less sure, since r²SCAN misplaces such a shell.", "With the Fermi level at the valence-band top, the formation energy is 4.43 eV at a charge of +4. By these runs that charge is never stable, and in a larger cell the defect may not keep it.", "Elemental Mn is taken as antiferromagnetic, body-centred cubic δ-Mn. That came out below α-Mn, the real form at room temperature, in the collinear magnetic orders that we calculated. With the Fermi level less than 0.64 eV below the conduction-band bottom its energy is below zero, so it would form until it had pushed the Fermi level back.", "Only the nearest neighbours are listed, so longer bonds may be left out. HSE06 often makes so wide a gap too narrow, by a few tenths of an eV or, in the widest, by over 2 eV, so levels may lie further from one edge or both than is given, and one just inside the true gap may be missed. The edges' error also passes into the formation energies of charged states, and of those with a shallow or localised carrier.", "The remaining notes are on the crystal's structure and ground state.", "The crystal lies 7 meV per atom above another structure of this formula, one built by analogy with a form of Tm₂C₃N₆, in space group C2/m."]}, "run_times": {"this_property": ["Our DFT code, r²SCAN single point (22 atoms, 36 k-points): 7 s on 4 vCPUs (AMD EPYC).", "Our DFT code, HSE06 single point with band energies (22 atoms, 25 k-points, bands at 4 k-points): 77 s on 16 vCPUs (AMD EPYC).", "Our DFT code, r²SCAN single point with band energies (22 atoms, 64 k-points, bands at 4 k-points): 10 s on 4 vCPUs (AMD EPYC).", "Our DFT code, r²SCAN DFPT Γ-point phonons, permittivity and Born charges with their ground state (22 atoms, 36 k-points, further k-points of its own for the field's response): 47 s on 16 vCPUs (Intel Xeon).", "pydefect, finite-size charge corrections, 42 runs: 1 to 3 s each on 4 vCPUs, summing to 97 s.", "Its runs, timed or not, include those on the perfect crystal, and any on an element, but not those behind its hull of competing phases."]}}